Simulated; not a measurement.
{"material": "amorphous TiO₂ on monolayer MoTe₂", "family": "amorphous insulators on monolayer channels", "design": {"channel": "MoTe2", "host": "Ti", "guest": null, "share": 0.4, "nitrogen": 0}, "what": "one periodic stack of amorphous TiO₂ and monolayer MoTe₂, with two interfaces", "formula": "Mo12Ti47H8O98Te24", "method": "A stack is periodic, with one perfect trigonal prismatic sheet of 12 formula units between the two faces of a film of the insulator. The film was melted and quenched alone by the learned potential PET-MAD, with every mass set to 25 u, and four hydrogens on each face, which extra anions balance (two H₂O in an oxide). Restraints kept it within 21 Å, the anions apart, and each hydrogen on an anion near its face. That potential, with D3's dispersion, laid the sheet on the film and set the stack's height. Then r²SCAN+rVV10 relaxed its atoms for up to about eight steps at Γ, and r²SCAN at one other k-point lined up the sheet and the film's middle by the potentials at their atoms. The insulator's edges are medians over 6 cells of the glass alone, which PET-MAD quenched and r²SCAN relaxed. They are from PBE0 with 1/ε∞ of exact exchange, in one snapshot of PET-MAD's zero-point and 300 K vibrations. The sheet is cut from the 2H crystal, as r²SCAN+rVV10 relaxes that. Its edges are the free sheet's in HSE06, each moved as spin–orbit coupling moves r²SCAN's. The code is our DFT code, but for the crystal, the spin–orbit shifts and the glass's ε∞, which are VASP's.", "check_against_measurements": {"summary": "This method failed its check, against 20 barriers for holes by photoemission on MoS₂ and WS₂ of one or more layers. A change of insulator was 1.31 eV off (root mean square), where 0.5 was allowed and predicting no change gives 1.28. The values were 1.0 eV off, and the worst, one each of TiO₂ and ZnO, 2.5 eV. Three changes of channel on silica were 0.95 eV off, against 0.57. Six conduction edges by internal photoemission were from 0.4 eV too low to 1.4 eV too high. These figures are from before hydrogen was tethered to the anions in the melt. The channel's gap, which the barrier for electrons subtracts, is unchecked, as are the density, the permittivity and the bonds.", "properties": {}}, "caveats": ["The barriers rest on the dipoles of the film's faces, which the potential and the assumed amount of hydrogen set, and the standard errors leave that out. The potential feels no long-range field, and nothing keeps a film unpolarised. So a stack's barriers are for the film's middle, between faces whose own can differ by 2 eV. An insulator that is grown on a sheet may meet it quite differently, and its screening of the sheet's gap isn't included.", "A stack has a gap if r²SCAN gives it over 0.3 eV at its one k-point. The others are averaged in, and the mean is unsound if they are the majority.", "By our own rule, a cell is partly crystallised if its cations' strongest Bragg peak is over half a perfect crystal's. Glassy ones have 0.15 to 0.4 of it, and some lie between.", "The hybrid's gaps of these glasses can miss those of real films by about 2 eV either way. Silica's is 9.9 eV against a measured 8.9 (Afanas'ev and Stesmans, 2000).", "The quick quench leaves defects in some films, such as molecules of water, or silicon with under four anions."], "this_stack": {"electron_barrier_ev": -0.051, "hole_barrier_ev": 3.338, "r2scan_gap_at_one_k_point_ev": 0.737}, "mean_of_all_stacks": {"electron_barrier_ev": -0.216, "hole_barrier_ev": 3.503, "percent_with_a_gap": 81.25}, "partly_crystallised": false, "strongest_bragg_peak_of_the_cations": 0.208, "closest_pair_across_without_hydrogen": {"atoms": "Te–O", "angstrom": 3.05}, "hydrogens_on_no_anion": 0, "quench_ps": 15.0, "structure_from_learned_potential": {"lattice_angstrom": [[12.271, 0.0, 0.0], [-6.135, 10.627, 0.0], [0.0, 0.0, 24.29]], "sites_fractional": [["Mo", 0.1693, 0.6758, 0.0867], ["Te", 0.8348, 0.343, 0.0115], ["Te", 0.8349, 0.3427, 0.1596], ["Mo", 0.3359, 0.0086, 0.0855], ["Te", 0.0029, 0.6739, 0.0117], ["Te", 0.0015, 0.6758, 0.1602], ["Mo", 0.1694, 0.1758, 0.0852], ["Te", 0.8362, 0.8417, 0.0099], ["Te", 0.8365, 0.8431, 0.1588], ["Mo", 0.3389, 0.5095, 0.0875], ["Te", 0.0029, 0.176, 0.0111], ["Te", 0.0009, 0.1774, 0.1567], ["Mo", 0.5027, 0.842, 0.0858], ["Te", 0.1732, 0.5089, 0.0144], ["Te", 0.1688, 0.5083, 0.1601], ["Mo", 0.5028, 0.3422, 0.0856], ["Te", 0.1692, 0.0088, 0.0114], ["Te", 0.1682, 0.0079, 0.1585], ["Mo", 0.6696, 0.6766, 0.0849], ["Te", 0.3365, 0.3432, 0.012], ["Te", 0.3358, 0.3405, 0.1603], ["Mo", 0.8352, 0.0083, 0.0841], ["Te", 0.502, 0.675, 0.0117], ["Te", 0.5051, 0.6774, 0.1607], ["Mo", 0.6693, 0.1755, 0.0853], ["Te", 0.3352, 0.8408, 0.0119], ["Te", 0.3362, 0.8427, 0.1601], ["Mo", 0.8354, 0.5094, 0.0859], ["Te", 0.5025, 0.1751, 0.0116], ["Te", 0.5026, 0.1753, 0.1595], ["Mo", 0.002, 0.8415, 0.0848], ["Te", 0.6692, 0.5084, 0.0115], ["Te", 0.6684, 0.5103, 0.1592], ["Mo", 0.0012, 0.3433, 0.085], ["Te", 0.6686, 0.0086, 0.0107], ["Te", 0.6701, 0.0091, 0.159], ["Ti", 0.1505, 0.318, 0.5158], ["O", 0.631, 0.0073, 0.7184], ["Ti", 0.404, 0.8085, 0.3863], ["O", 0.8976, 0.6196, 0.6789], ["Ti", 0.9162, 0.4065, 0.5405], ["O", 0.241, 0.6834, 0.404], ["O", 0.2813, 0.5865, 0.6242], ["O", 0.6574, 0.8657, 0.4533], ["O", 0.689, 0.6091, 0.7428], ["O", 0.755, 0.7009, 0.3962], ["O", 0.7655, 0.3797, 0.714], ["O", 0.359, 0.0355, 0.4057], ["O", 0.5015, 0.7512, 0.3604], ["Ti", 0.7944, 0.9971, 0.6805], ["O", 0.244, 0.5298, 0.8192], ["Ti", 0.8115, 0.4021, 0.4184], ["O", 0.5303, 0.6198, 0.4454], ["O", 0.5517, 0.9659, 0.5653], ["O", 0.2683, 0.1181, 0.5574], ["Ti", 0.2788, 0.3653, 0.3801], ["Ti", 0.9233, 0.4856, 0.6599], ["Ti", 0.6999, 0.0035, 0.4167], ["O", 0.107, 0.3146, 0.6425], ["O", 0.5868, 0.4421, 0.4977], ["Ti", 0.8913, 0.2204, 0.8253], ["Ti", 0.5044, 0.6002, 0.3652], ["Ti", 0.1433, 0.1067, 0.3136], ["O", 0.1793, 0.9334, 0.7904], ["O", 0.3052, 0.4118, 0.5606], ["O", 0.6086, 0.1764, 0.6668], ["O", 0.1342, 0.1946, 0.3754], ["O", 0.1001, 0.6494, 0.5062], ["O", 0.1943, 0.78, 0.7096], ["Ti", 0.6076, 0.6399, 0.6216], ["Ti", 0.0109, 0.0635, 0.4259], ["O", 0.4379, 0.6994, 0.7435], ["O", 0.6142, 0.2556, 0.4278], ["Ti", 0.4112, 0.5446, 0.5054], ["O", 0.6813, 0.0941, 0.4725], ["O", 0.3062, 0.2708, 0.6507], ["O", 0.4526, 0.0831, 0.5058], ["O", 0.4566, 0.5505, 0.6644], ["Ti", 0.0544, 0.7841, 0.5274], ["O", 0.7449, 0.4707, 0.2796], ["O", 0.2423, 0.0214, 0.6756], ["O", 0.091, 0.4231, 0.533], ["O", 0.8526, 0.0534, 0.8332], ["Ti", 0.5695, 0.4514, 0.7642], ["Ti", 0.0385, 0.324, 0.7061], ["O", 0.9275, 0.0131, 0.6425], ["O", 0.7461, 0.6785, 0.5156], ["O", 0.9636, 0.5456, 0.398], ["O", 0.1081, 0.5309, 0.8999], ["O", 0.9074, 0.6515, 0.5677], ["Ti", 0.5246, 0.8764, 0.7662], ["Ti", 0.0798, 0.5031, 0.8017], ["O", 0.0311, 0.526, 0.602], ["O", 0.0267, 0.2129, 0.4616], ["O", 0.132, 0.0513, 0.4622], ["O", 0.8977, 0.3142, 0.6675], ["O", 0.7815, 0.7506, 0.6323], ["O", 0.5649, 0.998, 0.3819], ["Ti", 0.9281, 0.7534, 0.6296], ["O", 0.0198, 0.9693, 0.3596], ["O", 0.7256, 0.066, 0.6287], ["O", 0.8642, 0.094, 0.3898], ["Ti", 0.9508, 0.2753, 0.4059], ["O", 0.1097, 0.8093, 0.6105], ["O", 0.2248, 0.9017, 0.5072], ["O", 0.4185, 0.8532, 0.6725], ["O", 0.8108, 0.4531, 0.499], ["O", 0.6021, 0.8872, 0.8292], ["O", 0.107, 0.388, 0.3741], ["O", 0.8996, 0.7158, 0.3253], ["O", 0.0389, 0.3131, 0.789], ["O", 0.0285, 0.0808, 0.2606], ["O", 0.3976, 0.893, 0.7912], ["O", 0.8226, 0.0034, 0.5377], ["O", 0.3977, 0.0135, 0.6139], ["O", 0.8311, 0.2995, 0.3693], ["O", 0.4245, 0.8776, 0.4622], ["Ti", 0.7165, 0.7527, 0.4589], ["Ti", 0.3465, 0.5269, 0.7693], ["O", 0.8816, 0.1457, 0.7202], ["O", 0.9139, 0.2465, 0.8998], ["O", 0.7552, 0.2229, 0.7849], ["O", 0.9831, 0.8394, 0.7046], ["Ti", 0.5216, 0.0864, 0.4375], ["O", 0.236, 0.4276, 0.7184], ["O", 0.285, 0.2795, 0.3049], ["Ti", 0.2564, 0.8643, 0.6443], ["O", 0.9193, 0.4125, 0.8327], ["Ti", 0.2275, 0.817, 0.7807], ["Ti", 0.7361, 0.5329, 0.5408], ["O", 0.3228, 0.6231, 0.5106], ["O", 0.9179, 0.3534, 0.4621], ["Ti", 0.0954, 0.6761, 0.4281], ["O", 0.236, 0.0325, 0.2981], ["O", 0.7688, 0.89, 0.737], ["Ti", 0.4272, 0.6986, 0.664], ["O", 0.2898, 0.7807, 0.5794], ["Ti", 0.9657, 0.0196, 0.5705], ["O", 0.7921, 0.4137, 0.6055], ["O", 0.1177, 0.8146, 0.3782], ["Ti", 0.2819, 0.4006, 0.6401], ["O", 0.6073, 0.5987, 0.3106], ["O", 0.338, 0.5147, 0.3463], ["Ti", 0.7296, 0.0755, 0.5474], ["O", 0.455, 0.4182, 0.385], ["O", 0.8877, 0.814, 0.8072], ["O", 0.8799, 0.5809, 0.7871], ["O", 0.8878, 0.9, 0.445], ["Ti", 0.7405, 0.5792, 0.3313], ["Ti", 0.6302, 0.3512, 0.6453], ["Ti", 0.2013, 0.6045, 0.5607], ["Ti", 0.388, 0.9131, 0.5285], ["Ti", 0.7873, 0.4065, 0.7903], ["O", 0.5874, 0.7869, 0.6433], ["O", 0.3837, 0.2356, 0.455], ["Ti", 0.7505, 0.2042, 0.7072], ["O", 0.0446, 0.4872, 0.726], ["Ti", 0.8939, 0.9591, 0.7882], ["O", 0.0896, 0.1745, 0.5565], ["O", 0.7074, 0.4688, 0.3912], ["Ti", 0.2867, 0.0825, 0.4861], ["Ti", 0.9446, 0.8071, 0.3891], ["Ti", 0.5384, 0.3623, 0.4345], ["O", 0.4386, 0.4595, 0.7942], ["O", 0.5362, 0.358, 0.7035], ["O", 0.9916, 0.8879, 0.5601], ["O", 0.132, 0.6702, 0.8157], ["O", 0.6413, 0.3909, 0.8138], ["O", 0.0511, 0.0628, 0.7589], ["Ti", 0.5433, 0.0051, 0.6414], ["Ti", 0.2634, 0.9379, 0.3483], ["Ti", 0.8584, 0.6948, 0.7516], ["O", 0.5314, 0.6304, 0.5577], ["O", 0.8322, 0.2443, 0.5555], ["O", 0.6476, 0.5075, 0.6087], ["O", 0.2774, 0.3986, 0.4574], ["Ti", 0.123, 0.9775, 0.7306], ["O", 0.5075, 0.2611, 0.5993], ["O", 0.349, 0.8634, 0.3269], ["O", 0.9856, 0.7497, 0.4582], ["Ti", 0.3445, 0.1547, 0.6211], ["H", 0.9472, 0.064, 0.2731], ["H", 0.7757, 0.4147, 0.2888], ["H", 0.3655, 0.3044, 0.2888], ["H", 0.1375, 0.4777, 0.3726], ["H", 0.6911, 0.9449, 0.8378], ["H", 0.95, 0.3349, 0.908], ["H", 0.1054, 0.6074, 0.8932], ["H", 0.1952, 0.5548, 0.8933]]}, "structure_after_r2scan": {"lattice_angstrom": [[12.271, 0.0, 0.0], [-6.135, 10.627, 0.0], [0.0, 0.0, 24.29]], "sites_fractional": [["Mo", 0.2081, 0.7631, 0.0933], ["Te", 0.875, 0.4259, 0.018], ["Te", 0.8763, 0.4265, 0.1655], ["Mo", 0.3777, 0.094, 0.0924], ["Te", 0.0426, 0.7599, 0.0176], ["Te", 0.0405, 0.76, 0.1675], ["Mo", 0.2078, 0.2618, 0.0922], ["Te", 0.875, 0.9267, 0.0169], ["Te", 0.8709, 0.9227, 0.1644], ["Mo", 0.379, 0.5946, 0.093], ["Te", 0.0432, 0.2604, 0.0173], ["Te", 0.0416, 0.2613, 0.1662], ["Mo", 0.5397, 0.9235, 0.0927], ["Te", 0.2116, 0.5967, 0.0208], ["Te", 0.2089, 0.5936, 0.166], ["Mo", 0.5418, 0.4239, 0.092], ["Te", 0.2086, 0.0933, 0.019], ["Te", 0.2075, 0.0931, 0.1646], ["Mo", 0.7057, 0.7595, 0.0903], ["Te", 0.376, 0.4271, 0.0183], ["Te", 0.3765, 0.426, 0.1663], ["Mo", 0.8772, 0.094, 0.0915], ["Te", 0.5398, 0.7596, 0.0169], ["Te", 0.5435, 0.7598, 0.1672], ["Mo", 0.7071, 0.2598, 0.0922], ["Te", 0.375, 0.9266, 0.0184], ["Te", 0.3756, 0.9275, 0.1675], ["Mo", 0.8773, 0.5943, 0.0919], ["Te", 0.5418, 0.2587, 0.0174], ["Te", 0.5422, 0.2594, 0.1672], ["Mo", 0.0393, 0.9235, 0.0918], ["Te", 0.7085, 0.5916, 0.0177], ["Te", 0.7087, 0.5946, 0.1647], ["Mo", 0.0417, 0.4253, 0.0917], ["Te", 0.7067, 0.0913, 0.0188], ["Te", 0.7091, 0.0926, 0.1657], ["Ti", 0.1421, 0.3011, 0.5128], ["O", 0.6227, 0.9878, 0.7157], ["Ti", 0.396, 0.7963, 0.3838], ["O", 0.89, 0.5994, 0.676], ["Ti", 0.9058, 0.3877, 0.5398], ["O", 0.2337, 0.6704, 0.4022], ["O", 0.2704, 0.5639, 0.6225], ["O", 0.6478, 0.8485, 0.4522], ["O", 0.6817, 0.5888, 0.7382], ["O", 0.7464, 0.6857, 0.3944], ["O", 0.7594, 0.3603, 0.7121], ["O", 0.3488, 0.0179, 0.4055], ["O", 0.4966, 0.7402, 0.3599], ["Ti", 0.7918, 0.9783, 0.6767], ["O", 0.2417, 0.5055, 0.8168], ["Ti", 0.8016, 0.3836, 0.4166], ["O", 0.5224, 0.6028, 0.4445], ["O", 0.5444, 0.9482, 0.5636], ["O", 0.2589, 0.0956, 0.5574], ["Ti", 0.273, 0.3505, 0.3769], ["Ti", 0.9188, 0.4659, 0.6607], ["Ti", 0.69, 0.9852, 0.4146], ["O", 0.0969, 0.2932, 0.6417], ["O", 0.576, 0.4247, 0.4971], ["Ti", 0.8777, 0.1959, 0.8258], ["Ti", 0.4963, 0.5878, 0.3645], ["Ti", 0.1352, 0.0985, 0.3098], ["O", 0.1636, 0.9056, 0.7905], ["O", 0.294, 0.391, 0.559], ["O", 0.604, 0.1573, 0.6638], ["O", 0.1439, 0.1728, 0.3778], ["O", 0.0911, 0.6306, 0.5043], ["O", 0.1845, 0.7578, 0.709], ["Ti", 0.5982, 0.619, 0.6213], ["Ti", 0.0051, 0.0456, 0.4238], ["O", 0.4259, 0.6787, 0.7406], ["O", 0.6065, 0.2394, 0.4275], ["Ti", 0.402, 0.524, 0.5033], ["O", 0.6741, 0.0766, 0.4708], ["O", 0.2972, 0.2495, 0.6492], ["O", 0.4442, 0.0641, 0.5051], ["O", 0.4459, 0.5295, 0.6639], ["Ti", 0.0459, 0.7636, 0.5254], ["O", 0.7308, 0.4528, 0.2789], ["O", 0.236, 0.0002, 0.6754], ["O", 0.0812, 0.4052, 0.5304], ["O", 0.8418, 0.0299, 0.8297], ["Ti", 0.5663, 0.4312, 0.7622], ["Ti", 0.031, 0.3037, 0.7067], ["O", 0.9276, 0.9962, 0.6403], ["O", 0.739, 0.6612, 0.5135], ["O", 0.9537, 0.5278, 0.3962], ["O", 0.0956, 0.4739, 0.8966], ["O", 0.8998, 0.6311, 0.5658], ["Ti", 0.511, 0.8551, 0.7617], ["Ti", 0.0759, 0.4791, 0.8052], ["O", 0.0237, 0.5063, 0.6011], ["O", 0.0195, 0.1952, 0.458], ["O", 0.1211, 0.0293, 0.4633], ["O", 0.8908, 0.2929, 0.6661], ["O", 0.7732, 0.7325, 0.6298], ["O", 0.5561, 0.9843, 0.3803], ["Ti", 0.9201, 0.7352, 0.627], ["O", 0.0079, 0.9527, 0.3571], ["O", 0.7184, 0.0436, 0.6265], ["O", 0.8553, 0.0757, 0.388], ["Ti", 0.9382, 0.2549, 0.4038], ["O", 0.1026, 0.7903, 0.6091], ["O", 0.2177, 0.8821, 0.5052], ["O", 0.4107, 0.8328, 0.6708], ["O", 0.8014, 0.4345, 0.4978], ["O", 0.5928, 0.8635, 0.8227], ["O", 0.0947, 0.3598, 0.3696], ["O", 0.8897, 0.6954, 0.3241], ["O", 0.0283, 0.2899, 0.7894], ["O", 0.009, 0.0804, 0.265], ["O", 0.3879, 0.8773, 0.7875], ["O", 0.8163, 0.9841, 0.5352], ["O", 0.3896, 0.9928, 0.6129], ["O", 0.8199, 0.2808, 0.3674], ["O", 0.418, 0.8613, 0.4604], ["Ti", 0.7111, 0.7386, 0.4572], ["Ti", 0.3424, 0.5054, 0.7664], ["O", 0.8744, 0.1236, 0.7181], ["O", 0.876, 0.2092, 0.8999], ["O", 0.7484, 0.2028, 0.7825], ["O", 0.9753, 0.8187, 0.7019], ["Ti", 0.5121, 0.0697, 0.4361], ["O", 0.2266, 0.4036, 0.7173], ["O", 0.2638, 0.2747, 0.2996], ["Ti", 0.248, 0.8444, 0.6439], ["O", 0.9108, 0.3918, 0.8332], ["Ti", 0.2169, 0.7933, 0.7808], ["Ti", 0.727, 0.5157, 0.5384], ["O", 0.3154, 0.6045, 0.5096], ["O", 0.9072, 0.334, 0.4604], ["Ti", 0.0866, 0.6585, 0.4257], ["O", 0.2245, 0.0185, 0.2976], ["O", 0.7644, 0.8691, 0.7321], ["Ti", 0.4164, 0.677, 0.6611], ["O", 0.2823, 0.761, 0.5782], ["Ti", 0.9606, 0.0017, 0.5677], ["O", 0.7875, 0.3922, 0.6046], ["O", 0.108, 0.7975, 0.3764], ["Ti", 0.2703, 0.3778, 0.6384], ["O", 0.5961, 0.5826, 0.3104], ["O", 0.3296, 0.5033, 0.3462], ["Ti", 0.7225, 0.0559, 0.5451], ["O", 0.4444, 0.4004, 0.3837], ["O", 0.8793, 0.7927, 0.804], ["O", 0.8769, 0.5626, 0.7841], ["O", 0.8798, 0.8829, 0.4438], ["Ti", 0.7287, 0.5608, 0.3298], ["Ti", 0.6249, 0.3329, 0.6432], ["Ti", 0.1919, 0.5849, 0.559], ["Ti", 0.3795, 0.8943, 0.527], ["Ti", 0.7841, 0.3883, 0.789], ["O", 0.5771, 0.7653, 0.6406], ["O", 0.3766, 0.2171, 0.455], ["Ti", 0.7442, 0.1835, 0.7058], ["O", 0.0353, 0.4642, 0.7267], ["Ti", 0.8861, 0.9382, 0.7849], ["O", 0.0817, 0.1571, 0.5539], ["O", 0.6979, 0.4527, 0.3913], ["Ti", 0.2776, 0.063, 0.4851], ["Ti", 0.9364, 0.7908, 0.3861], ["Ti", 0.5295, 0.3459, 0.4333], ["O", 0.4355, 0.4391, 0.7915], ["O", 0.5298, 0.3361, 0.7017], ["O", 0.9833, 0.8668, 0.5589], ["O", 0.1294, 0.6459, 0.8162], ["O", 0.6363, 0.3692, 0.8115], ["O", 0.0446, 0.0427, 0.7565], ["Ti", 0.5372, 0.9864, 0.6397], ["Ti", 0.2528, 0.9242, 0.3468], ["Ti", 0.8509, 0.6741, 0.749], ["O", 0.5219, 0.6041, 0.5574], ["O", 0.8263, 0.2236, 0.5537], ["O", 0.6427, 0.4883, 0.6078], ["O", 0.2692, 0.3824, 0.456], ["Ti", 0.1147, 0.9544, 0.7298], ["O", 0.5006, 0.241, 0.5977], ["O", 0.3408, 0.8522, 0.325], ["O", 0.9779, 0.733, 0.4565], ["Ti", 0.3381, 0.1347, 0.6203], ["H", 0.9254, 0.0524, 0.279], ["H", 0.7726, 0.404, 0.2804], ["H", 0.3135, 0.3236, 0.2684], ["H", 0.1205, 0.4458, 0.3595], ["H", 0.6798, 0.922, 0.834], ["H", 0.9082, 0.2938, 0.9138], ["H", 0.0757, 0.5351, 0.9117], ["H", 0.1833, 0.5061, 0.9057]]}, "definitions": "The barrier for holes is the channel's valence edge less the insulator's, and that for electrons is the insulator's conduction edge less the channel's. By our own rule, the glass's valence edge passes over one filled level for every 20 anions, which in oxides usually puts it 0.2 to 0.7 eV under the highest, and with nitrogen can put it further. Its conduction edge passes over up to as many empty levels that are spread over fewer than ten atoms.", "run_times": ["r²SCAN and HSE06 on the channel in our DFT code, 2 runs (3 to 12 atoms): 17 to 235 s each on 16 vCPUs (AMD EPYC, Intel Xeon).", "melt, quench and vibrations of the glass with PET-MAD, 6 runs (105 atoms): 1,273 to 3,228 s each on 4 vCPUs (AMD EPYC, Intel Xeon).", "r²SCAN relaxation of the glass in our DFT code, 6 runs (105 atoms): 143 to 1,404 s each on 16 vCPUs (AMD EPYC, Intel Xeon).", "levels of the glass in our DFT code, once with HSE06 and twice with dielectric-dependent PBE0, 6 runs (105 atoms): 282 to 732 s each on 16 vCPUs (AMD EPYC).", "melt and quench of the film with PET-MAD, 16 runs (153 atoms): 1,891 to 3,538 s each on 4 vCPUs (AMD EPYC).", "relaxation of the sheet on the film with PET-MAD and D3, 16 runs (189 atoms): 398 to 730 s each on 4 vCPUs (AMD EPYC, Intel Xeon).", "r²SCAN+rVV10 relaxation of the stack in our DFT code, 16 runs (189 atoms): 118 to 312 s each on 16 vCPUs (AMD EPYC, Intel Xeon)."]}